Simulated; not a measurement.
{"formula": "BaIn2O4", "space_group": "Pnma", "property": "band gap under pressure", "method": {"name": "r²SCAN, from cells of slightly less and more volume with the shape and atoms relaxed, at 0 K", "program": "dft", "known_error": "In our tests of r²SCAN on nine mostly stiff crystals without moments, the gap's dE/d ln V was on average 1.0 eV from the measured one and its dE/dP 7 meV per GPa, though a soft crystal's error per GPa can be many times that."}, "notes": ["The remaining notes are on the crystal's structure and ground state.", "The gap in r²SCAN is typically 20 to 30% too narrow, by our tests."], "structure": {"cell": {"a": 10.158, "b": 3.328, "c": 11.761}, "sites": [["Ba", "4c", 0.2451, 0.25, 0.1514], ["In", "4c", 0.0701, 0.25, 0.3906], ["In", "4c", 0.0793, 0.25, 0.8937], ["O", "4c", 0.0716, 0.25, 0.5744], ["O", "4c", 0.2934, 0.25, 0.8471], ["O", "4c", 0.3857, 0.25, 0.5153], ["O", "4c", 0.4786, 0.25, 0.2825]], "relaxed_in": "r²SCAN", "starting_structure": "a calculated one from the Alexandria database"}, "values": {"gap_slope_with_pressure_meV_per_GPa": 41.3, "gap_slope_with_log_volume_eV": -5.74, "least_direct_gap_slope_with_log_volume_eV": -6.16, "hydrostatic_bulk_modulus_GPa": 139}, "ground_state": {"method": "r²SCAN", "program": "dft", "energy_above_hull_meV_per_atom": 0, "band_gap_eV": 2.5, "magnetic_order": "none"}, "notes_on_the_results": {"notes": ["With 2% less and more volume (steps of 0.02 in ln V), and the shape and atoms relaxed, the pressure changes by +2.91 and −2.65 GPa, which is a bulk modulus of 139 GPa. Each 1% of volume changes a by 0.38%, b by 0.28% and c by 0.34%.", "The r²SCAN gap changes by +116 meV when squeezed and by −114 meV when stretched, so dE/d ln V is −5.74 eV and dE/dP is 41.3 meV per GPa.", "The least direct gap changes by +125 meV when squeezed and by −121 meV when stretched, so its dE/d ln V is −6.16 eV and its dE/dP is 44.3 meV per GPa."]}, "run_times": {"this_property": ["r²SCAN relaxation in a fixed cell, 6 runs (28 atoms, 108 k-points): from 19 s (1 step) to 29 s (4 steps) on 16 vCPUs (AMD EPYC), summing to 2.5 min.", "r²SCAN single point with band energies, 3 runs (28 atoms, 24 k-points, bands at 38 k-points): 13 to 15 s each on 16 vCPUs (AMD EPYC), summing to 42 s.", "Together these used 52 vCPU-minutes."]}}